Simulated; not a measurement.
{"formula": "Rb2AcNpSe4", "space_group": "P2/m", "property": "orbital make-up of the electronic states", "method": {"name": "r²SCAN+rVV10, with Löwdin's projections of the states", "program": "our DFT code", "known_error": "In our tests on 61 crystals, our DFT code and VASP agreed within 0.05 eV on a centre and 1 point on a share nine times in ten, but another choice of orbitals often changes a share by 10 to 60% of itself, and typically moves a centre by 0.1 eV, or by 0.3 for an early metal's d and 0.7 for a metal's p."}, "notes": ["Our DFT code projects the states on free atoms' orbitals, made orthogonal by Löwdin's method, and our own script averages over energy, so counts and shares are approximate.", "A shell's centre is the mean energy of the middle 80% of its filled states, over all its element's atoms, and its marks are the means around their 10% and 90% points. Its count includes its share of the bonds, so a formally empty shell has one too.", "Energies are from the valence-band top, and states are counted down to −12 eV, or −17 for Rb 4p, Ac 6d, Np 6d and Se 4p. A shell may have gaps between its marks, so its centre is a mean and needn't be a level. Weight in a distant band can pull a mark far out, and the centre too.", "In reality the 5f states of Np are much changed by spin–orbit coupling and by correlation, which are left out, so their figures are only a rough guide.", "The shares of the highest filled and the lowest empty state are means over any states that are degenerate with them. Those within 0.3 eV can differ, since a flatter band nearby can outweigh that state.", "The rest of the states lies in shells that aren't named, such as most elements' outer s, or in no orbital, as between the atoms. Most metals' empty p shells aren't projected on, so their neighbours' counts and shares take in part of that weight.", "The d shells of Ac and Np are wide enough to take in part of the neighbours' states, so their weight in the filled states can be too high.", "The f shell of Ac is empty in the free atom, so its count is mixed in from other states, and its weight in the filled states depends much on the projection.", "These states are calculated without spin–orbit coupling, which would split Rb 4p and Se 4p.", "The remaining notes are on the crystal's structure and ground state.", "A partly filled 5f shell has several states in r²SCAN, and a calculation can end in one that is up to 0.1 eV per atom above the lowest, with another gap and another ranking of the magnetic orders.", "The ground state's moments on neptunium are the spins alone, without the orbital moments that spin–orbit coupling brings. The real moments on neptunium, and their order, may be quite different, or they may vanish.", "r²SCAN puts the filled 5f levels of neptunium too high and the empty ones too low, so the real gap may be much wider than r²SCAN's.", "With spin–orbit coupling a gap in r²SCAN+rVV10 is usually too narrow, so it needn't be nearer the real one than the gap without.", "r²SCAN+rVV10 can choose the wrong magnetic order, or give one to a crystal that really has none."], "caution": "The crystal's structure or ground state is in some doubt; see the notes after the results.", "structure": {"cell": {"a": 7.731, "b": 4.461, "c": 8.296, "beta": 108.05}, "sites": [["Rb", "1a", 0, 0, 0], ["Rb", "1e", 0.5, 0.5, 0], ["Ac", "1f", 0, 0.5, 0.5], ["Np", "1g", 0.5, 0, 0.5], ["Se", "2m", 0.2477, 0, 0.709], ["Se", "2n", 0.2767, 0.5, 0.2975]], "relaxed_in": "r²SCAN+rVV10", "starting_structure": "a calculated one from the Alexandria database"}, "values": {"filled_shells": {"Rb 4p": {"electrons_per_atom": 6.0, "centre_eV": -11.62, "lower_mark_eV": -12.1, "upper_mark_eV": -11.3}, "Ac 6d": {"electrons_per_atom": 1.8, "centre_eV": null, "lower_mark_eV": null, "upper_mark_eV": -2.2}, "Ac 5f": {"electrons_per_atom": 0.4, "centre_eV": -2.4, "lower_mark_eV": -4.6, "upper_mark_eV": -1.6}, "Np 6d": {"electrons_per_atom": 1.8, "centre_eV": null, "lower_mark_eV": null, "upper_mark_eV": -2.3}, "Np 5f": {"electrons_per_atom": 4.2, "centre_eV": -0.7, "lower_mark_eV": -1.9, "upper_mark_eV": -0.4}, "Se 4p": {"electrons_per_atom": 4.8, "centre_eV": -2.6, "lower_mark_eV": -3.6, "upper_mark_eV": -1.9}}, "shares_within_0.3_eV_of_the_valence_band_top_percent": {"Np 5f": 71, "Se 4p": 23, "Np 6d": 2, "Ac 6d": 2, "Ac 5f": 1, "the rest": 2}, "shares_within_0.3_eV_of_the_conduction_band_bottom_percent": {"Np 6d": 39, "Ac 6d": 28, "Np 5f": 8, "Se 4p": 8, "Ac 5f": 1, "the rest": 16}, "shares_of_the_highest_filled_state_percent": {"Np 5f": 66, "Se 4p": 31, "Ac 5f": 1, "the rest": 1}, "shares_of_the_lowest_empty_state_percent": {"Np 6d": 46, "Ac 6d": 31, "Se 4p": 8, "the rest": 16}, "other_spins_edge_below_the_valence_band_top_eV": 1.61, "other_spins_edge_above_the_conduction_band_bottom_eV": 0.28, "top_and_bottom_have_opposite_spins": false}, "ground_state": {"method": "r²SCAN+rVV10", "program": "our DFT code", "energy_above_hull_meV_per_atom": 9, "magnetic_order": "ferromagnetic", "kind_of_order_is_decided_in_this_method": false}, "notes_on_the_results": {"notes": ["Part of Ac 6d lies far down, among the s bands, which pull its lower mark down to −12.7 eV, and can pull its centre too, which comes out at −4.14 eV, so neither is given as a value.", "Part of Np 6d lies far down, among the s bands, which pull its lower mark down to −12.6 eV, and can pull its centre too, which comes out at −4.04 eV, so neither is given as a value.", "The highest energy at which Rb 4p holds most of the states is −11.13 eV, and the next band begins 6.85 eV above that.", "The remaining notes are on the crystal's structure and ground state.", "The magnetic order is undecided, since the lowest states are too close to rank with confidence.", "The gap depends on the order: in r²SCAN+rVV10 and on the same k-points, another state, with opposed spins and no net moment, has a gap that is 0.12 eV wider."]}, "run_times": {"this_property": ["Our DFT code, r²SCAN+rVV10 single point with density of states (8 atoms, 112 k-points, 728-point k-mesh for the density of states, spin-polarised): 2.1 min on 16 vCPUs (Intel Xeon)."]}}